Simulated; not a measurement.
{"formula": "KSr2AcTe4", "space_group": "P2/m", "property": "refractive index and optical absorption", "method": {"name": "r²SCAN+rVV10 by independent particles, moved to HSE06's gap, without excitons, local fields, phonons or spin–orbit coupling", "program": "dft", "known_error": "In our tests on 54 crystals with direct gaps over 1.2 eV, it missed the refractive index measured below the gap by 3% on average, while Abbe numbers were about a quarter too high, and absorption near the edge was often only half the measured."}, "notes": ["If p, d or f levels of Te form a band edge, spin–orbit coupling mixes them, which can brighten a weak or forbidden transition, though not one that parity forbids, and can shrink the spread between polarisations.", "The onsets share the error of HSE06's gap. In our tests on 150 semiconductors to which it gave 1 to 4 eV, HSE06 missed the measured gap by 0.3 eV on average, and was up to about 1 eV too narrow in ionic ones.", "The remaining notes are on the crystal's structure and ground state.", "The gap in r²SCAN+rVV10 is typically 20 to 30% too narrow, by our tests.", "With spin–orbit coupling a gap in r²SCAN+rVV10 is usually too narrow, so it needn't be nearer the real one than the gap without."], "caution": "Some of these results are doubtful; see the notes after them.", "values": {"refractive_index_at_long_wavelengths": 2.38, "electronic_permittivity": 5.66, "refractive_index_at_589_nm": 2.6, "refractive_index_at_589_nm_by_polarisation": {"at 40° from c": 2.55, "along b": 2.58, "at 21° from a": 2.65}, "birefringence_at_long_wavelengths": 0.068, "birefringence_at_589_nm": 0.101, "abbe_number": null, "onset_of_direct_absorption_at_1_per_μm_eV": 2.79, "onset_above_band_gap_eV": 0.97, "onset_of_direct_absorption_at_10_per_μm_eV": 2.96, "direct_absorption_at_589_nm_per_μm": 0.04, "efficiency_of_an_ideal_solar_cell_0.5_μm_thick_by_direct_absorption_percent": 5.6}, "structure": {"cell": {"a": 8.21, "b": 4.773, "c": 8.248, "beta": 108.78}, "sites": [["K", "1a", 0, 0, 0], ["Sr", "1e", 0.5, 0.5, 0], ["Sr", "1g", 0.5, 0, 0.5], ["Ac", "1f", 0, 0.5, 0.5], ["Te", "2m", 0.2512, 0, 0.7448], ["Te", "2n", 0.2584, 0.5, 0.2625]], "relaxed_in": "r²SCAN+rVV10", "starting_structure": "a calculated one from the Alexandria database"}, "ground_state": {"method": "r²SCAN+rVV10", "program": "dft", "energy_above_hull_meV_per_atom": 34, "magnetic_order": "none"}, "notes_on_the_results": {"notes": ["Every transition is moved up by 0.36 eV, which makes the least direct gap 1.83 eV, as in HSE06. That is also its band gap.", "The transition across r²SCAN+rVV10's least direct gap, at Γ, is weak: its Kane energy 2|p|²/m is 0.02 eV, as a mean over polarisations. That is summed over the 2 transitions within about 0.03 eV of the lowest. The first transition at that point whose mean Kane energy is 1 eV or more lies 1.00 eV higher.", "Direct absorption that is under 1 per μm, but can still matter in a thick piece, begins at the least direct gap of 1.83 eV.", "Some polarisation reaches 1 per μm at 2.78 eV, and at 2.86 eV all of them do, a spread of 0.08 eV. The first polarisation lies along b and the last at 30° from c, 90° apart.", "Up to 9 eV, the mean ε₂, smoothed by 0.1 eV, has peaks of 5.8 at 3.9 eV and 9.0 at 5.3 eV.", "Light of 589 nm lies above the direct gap, so the index there is the real part of a complex one, which we haven't tested and which can change fast with the wavelength. The mean index rises by 0.2323 from 656 to 486 nm, for an Abbe number of 6.9, which doesn't count, since the crystal absorbs at or near those wavelengths.", "Sunlight (AM1.5G) offers 18.9 mA/cm² above the band gap of 1.83 eV, of which a film 500 nm thick on a mirror, with no reflection at its front, absorbs 4.1. With only the radiative loss of a perfect absorber with that gap, a film's efficiency would be 5.6%.", "Spin–orbit coupling, which is left out, narrows the least direct gap by 0.27 eV, and may move the onsets by as much. The absorption at 589 nm could then be much stronger."]}, "run_times": {"this_property": ["HSE06 single point with band energies (8 atoms, 54 k-points, bands at 4 k-points): 43 s on 32 vCPUs (Intel Xeon).", "r²SCAN+rVV10 single point with independent-particle optics, 2 runs (8 atoms, 54 k-points): 78 s (1 k-point for the optics, 37 empty bands) and 26 min (74 empty bands, k·p interpolation between the k-points) on 4 vCPUs (Intel Xeon).", "Together these used 2.2 vCPU-hours."]}}